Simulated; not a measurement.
{"formula": "Ba2ZrO4", "space_group": "I4/mmm", "property": "point defect", "of": {"defect": "interstitial H"}, "method": {"name": "HSE06 supercell at one k-point, with the atoms held where r²SCAN left them after a search in PBEsol, and corrected for its size", "program": "VASP 6.6.1, with our DFT code for the band gap and the permittivities, and pydefect 0.10.1 for the correction", "known_error": "Hydrogen's levels were 0.09 eV from measured ones on average in eight semiconductors, though in wide gaps it came out deep where a shallow state is also seen."}, "notes": ["Charges from +1 to −1 were calculated, in a supercell of 63 atoms whose images lie 11.2 Å apart. There, at one mean-value k-point, away from Γ, VASP relaxed twelve defect structures with PBEsol, and then, with r²SCAN, the best at each charge that the defect held. A relaxation stops, often at its first step in the second functional, once it is predicted to gain under 4 meV more in the first or 8 meV in the second, and that gain is counted. One that runs out of steps may have up to 50 meV left. The size correction (after Kumagai and Oba) uses a static permittivity of 20 to 44 by axis.", "Only its likeliest places were calculated, so a lower one may have been missed. Only the nearest neighbours are listed, so longer bonds may be left out.", "The remaining notes are on the crystal's structure and ground state.", "The gap in r²SCAN is typically 20 to 30% too narrow, by our tests."], "caution": "Some of these results are doubtful; see the notes after them.", "values": {"host_band_gap_eV": 4.6, "stable_charges": [1, -1], "transition_levels": [{"charges": "+1/-1", "above_valence_band_eV": 3.34, "below_conduction_band_eV": 1.26}]}, "structure": {"cell": {"a": 4.196, "c": 13.474}, "sites": [["Ba", "4e", 0, 0, 0.3527], ["Zr", "2a", 0, 0, 0], ["O", "4c", 0, 0.5, 0], ["O", "4e", 0, 0, 0.1572]], "relaxed_in": "r²SCAN", "starting_structure": "a calculated one from the Materials Project"}, "ground_state": {"method": "r²SCAN", "program": "our DFT code", "energy_above_hull_meV_per_atom": 0, "magnetic_order": "none"}, "notes_on_the_results": {"notes": ["VASP then ran HSE06 on four of the defect's structures and on the perfect cell, with the atoms held. Those are the states that were stable in r²SCAN or might become so, and the hybrid hasn't tested any other charge. The valence-band top is the perfect cell's highest level, moved by r²SCAN's step from its k-point to the true top, and the gap of 4.6 eV is HSE06's by our DFT code.", "As the Fermi level rises through the gap, the defect's charge goes from +1 to −1. (+1/−1) lies 3.34 eV above the valence-band top and 1.26 eV below the conduction-band bottom. It takes more than one electron at once (negative U), and there the charge 0 lies 1.26 eV higher by a hydrogen-like estimate.", "Counting from the valence-band top, the study from r²SCAN's energies, in the same gap, has (+1/−1) at 3.26 eV.", "At a charge of +1, it has 1 O at 0.97 Å. At a charge of −1, it has 4 Ba at 2.48 Å and 4 O at 2.75 Å.", "HSE06 often makes so wide a gap too narrow, by a few tenths of an eV or, in the widest, by over 2 eV, so levels may lie further from one edge or both than is given, and one just inside the true gap may be missed."]}, "run_times": {"this_property": ["Our DFT code, r²SCAN single point (7 atoms, 72 k-points): 6 s on 4 vCPUs (AMD EPYC).", "Our DFT code, HSE06 single point with band energies (7 atoms, 75 k-points, bands at 3 k-points): 19 s on 16 vCPUs (AMD EPYC).", "Our DFT code, r²SCAN single point with band energies (7 atoms, 147 k-points, bands at 4 k-points): 6 s on 4 vCPUs (AMD EPYC).", "Our DFT code, r²SCAN DFPT Γ-point phonons, permittivity and Born charges with their ground state (7 atoms, 72 k-points, 72-point k-mesh for the density and further k-points of its own for the field's response): 48 s on 4 vCPUs (Intel Xeon Platinum 8259CL).", "pydefect, finite-size charge corrections, 19 runs: 2 to 4 s each on 4 vCPUs, summing to 49 s.", "Its runs, timed or not, include those on the perfect crystal, and the semilocal search for the defect's structures."]}}